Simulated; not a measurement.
{"formula": "BP", "space_group": "F-43m", "property": "the optical frequencies, with the atoms that move in each", "method": {"name": "lattice dynamics at Γ, starting from the crystal as relaxed in rev-vdW-DF2", "program": "VASP 6.6.1", "run_in": "rev-vdW-DF2", "as_run": ["VASP calculated the vibrations at Γ from displacements in rev-vdW-DF2, for the relaxed crystal."], "in_general": "The harmonic frequencies at the zone centre of the primitive cell are calculated in the ground state's own method and magnetic order, for a metal or an insulator. They leave out the longitudinal shift, anharmonicity and the rest of the zone, so they can't show that a crystal is stable. Against 15 or more crystals' measurements, r²SCAN's and HSE06's highest frequency was typically 2 or 3% off, more if soft. Our DFT code gives the force constants, or VASP the forces on displaced atoms, from which our own scripts take them. The scripts impose the crystal's symmetry and the acoustic sum rule, and find the modes."}, "notes": ["VASP calculated the vibrations at Γ from displacements in rev-vdW-DF2, for the relaxed crystal."], "values": {"lowest_optical_vibration_at_Γ_in_cm⁻¹": 801, "highest_vibration_at_Γ_without_the_longitudinal_shift_in_cm⁻¹": 801}, "structure": {"cell": {"a": 4.542}, "sites": [["B", "4a", 0, 0, 0], ["P", "4c", 0.25, 0.25, 0.25]], "relaxed_in": "rev-vdW-DF2", "starting_structure": "a measured one from the Crystallography Open Database"}, "notes_on_the_results": {"notes": ["Optical vibrations at Γ in cm⁻¹: 801 (×3). Its kinetic energy is 74% B and 26% P. In a polar crystal these are the transverse frequencies.", "Each element's frequency in cm⁻¹, if one of its atoms moved in every primitive cell, all in step, with the other atoms held, as a root mean square over sites and directions: B 690 and P 407. That leaves out the forces between an atom and its own copies, the nearest 3.2 Å away, so an atom that moved alone could be far faster. The root mean square of all the frequencies at Γ, with the three acoustic ones as zero, is 566 cm⁻¹."]}, "run_times": {"this_calculation": ["VASP, rev-vdW-DF2 forces in one displaced cell for Γ phonons, 2 runs (2 atoms, 7×7×7 k-mesh): 9 to 11 s each on 16 vCPUs (AMD EPYC)."]}}